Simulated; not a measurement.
{"formula": "HgZnS2", "space_group": "Cm", "property": "point defect", "of": {"defect": "F on S's site", "site": ["S", "2a", 0.6703, 0, 0.5165]}, "method": {"name": "r²SCAN supercell at one k-point, searched from several starting structures in PBEsol, corrected for its size, and set against HSE06's band edges", "program": "VASP 6.6.1, with our DFT code for the band edges and the permittivity, and pydefect 0.10.1 for the correction"}, "caution": "Some of these results are doubtful; see the notes after them.", "values": {"host_band_gap_eV": 1.52, "stable_charges": [1, -1], "transition_levels": [{"charges": "+1/-1", "above_valence_band_eV": 1.29, "below_conduction_band_eV": 0.23}], "formation_energy_with_fermi_level_at_valence_band_top_eV": {"+1": -0.2, "-1": 2.39, "-2": 4.89}, "formation_energy_with_fermi_level_in_mid_gap_eV": 0.57, "growth_for_these_energies": {"favours_the_defect": "most", "chemical_potentials_from_elements_at_0_K_eV": {"F": -3.15, "S": -0.48}, "in_equilibrium_with": ["the phases into which the crystal would decompose, in its place", "elemental Hg", "solid HgS from the Materials Project", "solid ZnS from the Materials Project", "solid ZnF₂ from the Materials Project"]}}, "structure": {"cell": {"a": 13.21, "b": 3.96, "c": 6.98, "beta": 99.4}, "sites": [["Hg", "2a", 0, 0, 0], ["Hg", "2a", 0.2428, 0, 0.7271], ["Zn", "2a", 0.4916, 0, 0.4785], ["Zn", "2a", 0.7483, 0, 0.2392], ["S", "2a", 0.1968, 0, 0.0686], ["S", "2a", 0.4386, 0, 0.7799], ["S", "2a", 0.6703, 0, 0.5165], ["S", "2a", 0.9279, 0, 0.317]], "relaxed_in": "r²SCAN", "starting_structure": "a calculated one from the Alexandria database"}, "ground_state": {"method": "r²SCAN", "program": "our DFT code", "energy_above_hull_meV_per_atom": 29, "magnetic_order": "none"}, "notes_on_the_results": {"notes": ["Charges from +1 to −3 were calculated, in a supercell of 48 atoms whose images lie 10.6 Å apart. There, at one mean-value k-point, away from Γ, VASP relaxed 22 defect structures with PBEsol, and then, with r²SCAN, the best at each charge that the defect held. A relaxation stops, often at its first step in the second functional, once it is predicted to gain under 4 meV more in the first or 8 meV in the second, and that gain is counted. One that runs out of steps may have up to 50 meV left. The size correction (after Kumagai and Oba) uses a static permittivity of 12.5 to 16.0 by axis. Of three sites it is on the one that is lowest at a charge of +1, by 0.01 and 0.33 eV in PBEsol. Its other charges were started only there, and on another site its levels may differ. Of the four sites that S has, only three were calculated.", "Aligned by the mean electrostatic potential, HSE06's valence-band top lies 0.38 eV below r²SCAN's, and its conduction-band bottom 0.23 eV above r²SCAN's, whose gap is 0.91 eV with the supercell's settings. These values leave out spin–orbit coupling, which hardly changes the ground state's gap. Unless it is said below, a deep level stays put while those edges move, so its depth changes by that edge's shift.", "The level (+1/−1) takes more than one electron at once (negative U), and there the charge 0 lies 0.22 eV higher by a hydrogen-like estimate.", "At a charge of +1, it has 2 Zn at 2.02 Å, where S had 2 Zn at 2.33 Å and 2 Hg at 2.56 Å (of which 2 Hg are now 3.35 Å away), and lies 0.5 Å off the site. At a charge of −1, it has 2 Zn at 1.99 to 2.02 Å, where S had 2 Zn at 2.33 Å and 2 Hg at 2.56 Å (of which 2 Hg are now 2.93 Å away), and lies 1.2 Å off the site.", "These energies put the crystal 29 meV per atom above its competing phases of other formulas, which is within the functional's error, so it is taken as level with them, which narrows the chemical potentials' range or fixes them.", "With the Fermi level at the valence-band top, the formation energy is 7.56 eV at a charge of −3. By these runs that charge is never stable, and in a larger cell the defect may not keep it.", "F₂ is taken as no richer than at 1000 K and 1 bar, and all else is at 0 K. With the Fermi level less than 0.20 eV above the valence-band top its energy is below zero, so it would form until it had pushed the Fermi level back.", "At a charge of −2, where it isn't stable, the last carriers may be the band's own, which only so small a cell holds near the defect. Only the nearest neighbours are listed, so longer bonds may be left out.", "The remaining notes are on the crystal's structure and ground state.", "Without spin–orbit coupling, a narrow gap in r²SCAN of a compound of Sb, Te, Hg or Tl can be too wide as well as too narrow."], "on_the_method": {"known_error": "Twenty donors' levels were 0.15 eV from measured ones on average, but the seven deeper than 0.1 eV were 0.4 off and the worst 1.4; formation energies were 0.5 eV off for Schottky and Frenkel pairs, nearly all in halides, and a like calculation of neutral oxygen vacancies was 0.8 eV off."}}, "run_times": {"this_property": ["Our DFT code, r²SCAN single point (8 atoms, 60 k-points): 12 s on 4 vCPUs (Intel Xeon).", "Our DFT code, HSE06 single point (8 atoms, 80 k-points): 56 s on 16 vCPUs (Intel Xeon).", "Our DFT code, r²SCAN single point with band energies (8 atoms, 135 k-points, bands at 4 k-points): 21 s on 4 vCPUs (Intel Xeon).", "Our DFT code, r²SCAN DFPT Γ-point phonons, permittivity and Born charges with their ground state (8 atoms, 128 k-points, further k-points of its own for the field's response): 67 s on 16 vCPUs (AMD EPYC).", "pydefect, finite-size charge corrections, 23 runs: 2 to 3 s each on 4 vCPUs, summing to 58 s.", "Its runs, timed or not, include those on the perfect crystal, and any on an element, but not those behind its hull of competing phases."]}}